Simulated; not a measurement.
{"molecule": "Co(CO)2(NO)(PMe3)", "what": "The cross section and rate for the ionisation of dicarbonyl(nitrosyl)(trimethylphosphine)cobalt by electrons, with its polarisability, in the gas", "formula": "C5H9CoNO3P", "ligands": {"CO": "carbonyl", "NO": "nitrosyl", "PMe3": "trimethylphosphine"}, "about": "Each species is calculated as one molecule in vacuum, in its lowest form found. Molecules are chosen to fill series, and some have never been made.", "series": ["The ions of Co(CO)2(NO)L (L neutral), in the gas"], "method": {"structure": "The lowest form found of the neutral, a singlet, from starts that the learned potential OrbMol-v2 proposed. It was relaxed in ωB97X-D3(BJ), in PySCF.", "cross_section": "The binary-encounter-Bethe (BEB) model of Kim and Rudd (Phys. Rev. A 50, 3954), a formula with no fitted constant, on the binding and kinetic energies of Hartree–Fock orbitals from PySCF 2.15.1. Those are in def2-TZVP. The level with the largest share (78%) of the orbital that ωB97X-D3(BJ)'s ion lacks is moved to ωB97M-V's vertical ionisation energy, as is any that lies above that, and the others keep Hartree–Fock's energies, which are often too deep. The rates depend strongly on those levels, so they're rougher than the peak. It's the total over all the ions that a collision gives, but leaves out excitation followed by autoionisation. Orbitals of like energies are listed together. Atoms beyond Ne have that basis uncontracted, and SBKJC core potentials, after Huo and Kim (Chem. Phys. Lett. 319, 576). Ionisation from those cores is left out.", "on_G₀W₀'s_levels": "The same sum, on ωB97X-D3(BJ)'s orbitals in that basis, with their binding energies from PySCF's G₀W₀ (density-fitted, by analytic continuation), and with no level moved. Each estimates a band of the photoelectron spectrum, without spin–orbit coupling, though beyond about 20 eV a real band often breaks up into satellites. Levels that DFT puts deeper than 40 eV only keep DFT's energies, and are marked so. A level's make-up is Löwdin's, in the free atoms' orbitals. Each spin has levels of its own, which only roughly stand for the ion's multiplets.", "dipole_and_polarisability": "ωB97M-V without its VV10 term, in PySCF, with all electrons in x2c-TZVPPall and diffuse functions. The polarisability is the electronic part alone, from the dipole in small static fields."}, "checks_against_measurements": ["On 1 measured peak cross section of a transition metal's compound, BEB on Hartree–Fock's levels is off by 0.30 Å² (2.0%), but that is too few to judge. BEB on G₀W₀'s levels is off by 9.7%.", "The rates, and the cross sections away from the peak, aren't checked.", "On 23 measured first photoelectron bands of transition metals' compounds (mostly closed shells), G₀W₀ is off by a mean of 0.25 eV (2.6%) and at most 0.7 eV, which passes the limit of 5% that was set beforehand. Their deeper levels aren't checked.", "On 16 measured polarisabilities (of hydrides, halides, three metallocenes and OsO4), ωB97M-V is off by a mean of 0.31 Å³ (3.6%), which passes the limit of 6% that was set beforehand, as do its trends. It had no case like this one, so this counts as unchecked."], "doubts": ["Some of these results are doubtful; see the notes after them."], "vertical_ionisation_energy_eV": {"ωB97M-V": 7.26, "PBE0-D3(BJ)": 7.34, "r²SCAN-D4": 7.52, "B2GP-PLYP-D3(BJ)": 7.16}, "Hartree–Fock_orbitals_[binding_eV,kinetic_eV,electrons]": [[7.2, 65.0, 1, "moved to the ionisation energy"], [9.3, 72.8, 2, "moved to the ionisation energy"], [10.0, 49.2, 1], [11.3, 45.1, 1], [12.7, 85.4, 1], [12.9, 128.0, 2], [13.2, 67.9, 1], [13.4, 39.6, 2], [13.7, 55.0, 1], [13.8, 75.1, 1], [14.0, 99.0, 1], [14.3, 76.2, 1], [15.4, 27.7, 2], [15.8, 36.0, 1], [15.8, 49.0, 1], [15.9, 27.4, 2], [16.0, 102.0, 1], [16.2, 121.3, 1], [16.6, 25.8, 1], [16.6, 31.0, 2], [16.7, 44.1, 2], [16.9, 54.4, 2], [17.0, 29.1, 1], [17.0, 63.3, 1], [17.5, 51.0, 2], [17.5, 76.1, 1], [17.7, 109.8, 2], [18.0, 57.7, 3], [18.7, 128.0, 1], [18.8, 55.9, 3], [19.4, 122.7, 1], [20.0, 140.8, 1], [20.7, 26.6, 1], [20.8, 38.0, 1], [21.9, 89.6, 1], [22.0, 72.5, 2], [22.4, 62.0, 1], [22.8, 84.3, 1], [26.3, 33.6, 3], [26.3, 39.9, 1], [26.4, 66.1, 1], [28.9, 24.6, 2], [38.9, 72.9, 1], [40.9, 77.4, 5], [76.9, 113.4, 3], [85.5, 116.3, 2], [86.9, 116.6, 1], [120.8, 60.1, 1], [128.5, 61.1, 1], [307.4, 436.0, 10], [424.3, 601.9, 2], [561.2, 794.4, 6]], "BEB_cross_section_Å²": {"8 eV": 0.174, "10 eV": 0.665, "12 eV": 1.23, "15 eV": 2.34, "20 eV": 5.67, "30 eV": 12.3, "50 eV": 18.8, "70 eV": 20.9, "100 eV": 21.3, "200 eV": 18.2, "500 eV": 11.4, "1000 eV": 7.12}, "its_peak": {"eV": 91, "Å²": 21.4}, "BEB_rate_coefficient_for_Maxwellian_electrons_m³_per_s": {"kT = 2 eV": {"value": 7.7e-16, "with_the_methods'_highest_and_lowest_ionisation_energies": [6.6e-16, 8.1e-16]}, "kT = 3 eV": {"value": 4.3e-15, "with_the_methods'_highest_and_lowest_ionisation_energies": [3.9e-15, 4.5e-15]}, "kT = 5 eV": {"value": 2.4e-14, "with_the_methods'_highest_and_lowest_ionisation_energies": [2.3e-14, 2.4e-14]}, "kT = 10 eV": {"value": 1.3e-13, "with_the_methods'_highest_and_lowest_ionisation_energies": [1.2e-13, 1.3e-13]}}, "on_G₀W₀'s_levels": {"G₀W₀_levels_[binding_eV,kinetic_eV,electrons,make-up]": [[7.5, 88.3, 1, "32% O 2p, 29% N 2p"], [7.7, 92.3, 1, "32% O 2p, 30% N 2p"], [7.7, 94.8, 1, "28% Co 3d, 28% P 3p"], [7.8, 144.5, 1, "62% Co 3d"], [8.2, 157.3, 2, "66% Co 3d"], [8.5, 151.0, 2, "65% Co 3d"], [9.1, 180.3, 2, "82% Co 3d"], [10.3, 60.4, 1, "41% P 3p, 25% Co 3d"], [10.9, 111.7, 1, "50% Co 3d, 23% P 3p"], [12.5, 32.7, 4, "58% C 2p"], [14.3, 28.3, 2, "59% C 2p, 39% H 1s"], [14.4, 58.0, 1, "32% C 2p, 29% C 2s"], [14.5, 52.8, 2, "42% O 2p, 30% N 2p"], [14.6, 30.9, 2, "56% C 2p, 32% H 1s"], [14.7, 28.4, 2, "57% C 2p, 34% H 1s"], [14.7, 80.1, 1, "36% O 2p, 23% Co 3d"], [15.3, 32.5, 1, "52% C 2p, 24% H 1s"], [15.3, 35.4, 2, "48% C 2p, 22% H 1s"], [15.3, 38.6, 3, "44% C 2p"], [15.5, 56.3, 4, "58% O 2p, 29% C 2p"], [15.6, 54.2, 4, "55% O 2p, 24% C 2p"], [15.7, 46.7, 1, "48% O 2p, 36% C 2p"], [15.7, 47.7, 1, "34% C 2p, 23% O 2p"], [15.7, 56.0, 1, "52% O 2p, 41% N 2p"], [15.9, 39.9, 1, "39% C 2p, 23% O 2p"], [16.2, 64.4, 1, "42% O 2p"], [16.6, 69.1, 1, "44% O 2p, 20% N 2p"], [18.3, 37.5, 2, "29% C 2p, 20% P 3s"], [18.6, 72.1, 2, "54% O 2p, 20% O 2s"], [18.8, 53.2, 2, "29% O 2p, 22% C 2s"], [20.2, 73.3, 1, "36% N 2s, 20% O 2s"], [21.7, 75.2, 1, "39% N 2s, 21% O 2s"], [23.0, 34.4, 4, "52% C 2s, 36% H 1s"], [24.9, 24.3, 2, "41% C 2s, 24% P 3s"], [34.4, 78.0, 5, "56% O 2s"], [35.3, 77.1, 1, "49% O 2s, 26% N 2s"], [67.6, 114.0, 3, "99% Co 3p", "DFT's"], [69.6, 114.9, 3, "99% Co 3p", "DFT's"], [106.7, 60.2, 2, "96% Co 3s", "DFT's"], [281.1, 435.4, 10, "99% C 1s", "DFT's"], [395.1, 601.4, 2, "100% N 1s", "DFT's"], [524.8, 793.7, 6, "100% O 1s", "DFT's"]], "BEB_cross_section_Å²": {"8 eV": 0.0687, "10 eV": 0.735, "12 eV": 1.57, "15 eV": 3.22, "20 eV": 8.28, "30 eV": 16.4, "50 eV": 23.7, "70 eV": 25.9, "100 eV": 26.1, "200 eV": 22.0, "500 eV": 13.7, "1000 eV": 8.53}, "its_peak": {"eV": 86, "Å²": 26.3}, "BEB_rate_coefficient_for_Maxwellian_electrons_m³_per_s": {"kT = 2 eV": 9e-16, "kT = 3 eV": 5.6e-15, "kT = 5 eV": 3.3e-14, "kT = 10 eV": 1.7e-13}, "agreement": "Its first level, at 7.49 eV, is 3% above ωB97M-V's vertical ionisation energy. Its peak is 23% above that on Hartree–Fock's levels, and its rate at kT = 3 eV is 31% above theirs."}, "in_ωB97M-V": {"dipole_moment_D": 4.81, "mean_polarisability_Å³": 20.9}, "atoms_in_ωB97X-D3(BJ)_Å": "Co 0.000 0.000 0.000; C -1.168 -1.172 -0.753; O -1.913 -1.927 -1.178; C 1.472 -0.125 -1.060; O 2.426 -0.203 -1.685; N -0.532 1.493 0.549; O -0.889 2.508 1.004; C 1.268 -2.922 1.312; P 0.683 -1.240 1.691; C 2.068 -0.538 2.641; C -0.576 -1.532 2.973; H 2.114 -2.862 0.612; H 1.584 -3.460 2.219; H 0.460 -3.485 0.821; H 2.937 -0.418 1.977; H 2.346 -1.177 3.494; H 1.781 0.458 3.007; H -1.431 -2.060 2.525; H -0.179 -2.126 3.811; H -0.935 -0.563 3.348", "notes_on_the_results": {"doubts": ["In ωB97M-V, Co(CO)2(NO)(PMe3) is a mixture of spins (⟨S²⟩ is 0.77, against 0.00 for a pure singlet), and no energy is corrected for that.", "In ωB97M-V, Co(CO)2(NO)(PMe3)⁺ at the neutral's structure is a mixture of spins (⟨S²⟩ is 1.21, against 0.75 for a pure doublet), and no energy is corrected for that."]}, "run_times": ["ωB97X-D3(BJ) relaxations of a neutral species, with its vibrations, and its single points in four functionals and with spin–orbit coupling, and its ions at that structure, its Hartree–Fock orbitals and its dipole in small fields, in PySCF (20 atoms): 2,872 s on 16 vCPUs (Intel Xeon).", "ωB97X-D3(BJ) single points of a neutral and its cation, with the neutral's Hartree–Fock orbitals and G0W0 levels, in PySCF (20 atoms): 747 s on 16 vCPUs (AMD EPYC)."]}